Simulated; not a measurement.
{"formula": "Pd5RhSe12", "space_group": "C2/m", "property": "relaxed structure and formation energy", "method": {"name": "r²SCAN+rVV10", "program": "dft", "known_error": "On layered crystals in our tests, it missed measured formation enthalpies by 0.08 eV per atom and volumes by 1.9% on average. Its competing phases and elements may have used any of our builds. Put on one zero, their energies agreed within 0.13 meV per atom in nine of ten, but about one magnetic run in fifty ended in another state."}, "notes": ["A learned potential took the relaxation's first steps, and DFT finished it. No distortion of lower symmetry was looked for, except any that an order of spins or orbitals brings, so the crystal may be unstable against one.", "The hull is built from a list of measured and predicted phases of these elements, in the same method. Most of those were relaxed by a learned potential and then loosely by DFT, which in a few left the potential's cell as it was.", "In our tests the cohesive energies of 22 transition metals missed by 0.4 eV per atom on average, and a compound carries its elements' errors in proportion.", "The states at the Fermi level are averaged over about 0.1 eV.", "A label such as Pd1 counts that element's sites, in the structure's order.", "The formation energy is relative to fcc Pd (ferromagnetic in r²SCAN+rVV10, unlike the real metal; the moments lower that metal by about 10 meV per Pd atom), fcc Rh and trigonal Se.", "Our list of phases has no other structure of this formula, so none was compared."], "values": {"formation_energy_eV_per_atom": -0.337, "energy_above_hull_meV_per_atom": 21, "cohesive_energy_eV_per_atom": 3.7, "band_gap_eV": 0.0, "states_at_fermi_level_per_eV_per_atom": 0.17, "unenhanced_sommerfeld_coefficient_mJ_per_K2_per_mol_of_atoms": 0.39, "density_g_per_cm3": 7.04, "volume_Å3_per_atom": 20.73, "magnetic_order": "none", "dimensions_of_bonding": 2, "is_polar": false, "nearest_neighbours_Å": {"Rh–Se": 2.49, "Pd–Se": 2.51}, "neighbours": {"Pd1, Pd2 and Pd3": "6 Se at 2.51 Å [PdSe₆ octahedron, angles 84 to 96°]", "Rh": "6 Se at 2.49 Å [RhSe₆ octahedron, angles 85 to 95°]", "Se1 and Se3": "1 Rh at 2.49 Å and 2 Pd at 2.51 Å", "Se2 and Se4": "3 Pd at 2.51 Å"}, "shortest_distances_of_other_pairs_Å": {"Pd–Pd": 3.71, "Pd–Rh": 3.71}, "lowest_mixture_of_other_formulas": [{"formula": "PdSe2", "space_group": "P-3m1", "share_of_atoms": 0.722, "formation_energy_eV_per_atom": -0.323, "structure_is_by_analogy": true}, {"formula": "Rh3Se8", "space_group": "R-3", "share_of_atoms": 0.204, "formation_energy_eV_per_atom": -0.474, "structure_is_from": "the Materials Project"}, {"formula": "PdSe", "space_group": "P4_2/m", "share_of_atoms": 0.074, "formation_energy_eV_per_atom": -0.378, "structure_is_from": "the Materials Project"}], "energy_above_that_mixture_meV_per_atom": 21}, "structure": {"cell": {"a": 6.426, "b": 11.129, "c": 10.65, "beta": 78.5}, "sites": [["Pd", "2a", 0, 0, 0], ["Pd", "4g", 0, 0.3333, 0], ["Pd", "4h", 0, 0.1666, 0.5], ["Rh", "2d", 0, 0.5, 0.5], ["Se", "4i", 0.2106, 0, 0.3759], ["Se", "4i", 0.3745, 0, 0.875], ["Se", "8j", 0.2063, 0.3348, 0.3759], ["Se", "8j", 0.1254, 0.1667, 0.125]], "relaxed_in": "r²SCAN+rVV10", "before_relaxation": {"source": "a calculated one from the Alexandria database", "space_group": "C2/m", "cell": {"a": 6.569, "b": 11.306, "c": 10.558, "beta": 90.04}, "sites": [["Pd", "2a", 0, 0, 0], ["Pd", "4g", 0, 0.3333, 0], ["Pd", "4h", 0, 0.1664, 0.5], ["Rh", "2d", 0, 0.5, 0.5], ["Se", "4i", 0.1724, 0, 0.3783], ["Se", "4i", 0.3304, 0, 0.8767], ["Se", "8j", 0.1677, 0.3355, 0.3796], ["Se", "8j", 0.1694, 0.1661, 0.1227]]}}, "notes_on_the_results": {"notes": ["Through their 6 Se, Pd1 and Pd2 each share edges with 6 Pd. Through its 6 Se, Pd3 shares edges with 3 Pd and 3 Rh. Through its 6 Se, Rh shares edges with 6 Pd.", "The strongest bonds, judged by their lengths, form layers, and the shortest contact between those is Se–Se at 3.37 Å.", "The PdSe₂ in the mixture lies 9 meV per atom below a measured form, which is in space group Pbca (COD 1539273).", "No lower state came from starting with parallel spins."]}, "run_times": {"relaxation_and_ground_state": ["The learned potential PET-MAD, first guess at the structure, which DFT may not use (18 atoms): 16 s on 4 vCPUs (Intel Xeon).", "r²SCAN+rVV10 single point, 4 runs (18 atoms): from 12 s (96 k-points, light settings) to 22 s (96 k-points, spin-polarised, light settings) on 16 vCPUs (Intel Xeon), summing to 68 s.", "r²SCAN+rVV10 relaxation, 3 runs (18 atoms): from 17 s (120 k-points, 5 steps) to 57 s (96 k-points, 10 steps) on 16 vCPUs, summing to 1.7 min.", "r²SCAN+rVV10 single point with band energies (18 atoms, 135 k-points, bands at 189 k-points): 50 s on 16 vCPUs (Intel Xeon).", "Together these used 60 vCPU-minutes."]}}